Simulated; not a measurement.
{"material": "Pnma Co₂Si(100) on Pnma Sb₂S₃(101)", "family": "metals on semiconductors and insulators", "design": {"substrate": "Sb2S3", "film": "Co2Si", "fit": 1}, "method": "One abrupt interface between two stoichiometric slabs in vacuum, at 0 K, with the film strained to the substrate. Indices are on the axes of each space group's standard setting. Each crystal was relaxed beforehand in r²SCAN+rVV10 in VASP. The learned potential PET-MAD ranked its faces and endings, and with D3 chose the arrangement, and but for magnetic metals and some other magnets set the film's thinning and inner displacements and each slab's far face, which DFT holds as they are. r²SCAN+rVV10 in our DFT code (PAW, 480 eV, dipole correction) relaxed up to 6 Å on each side of the interface, and the same atoms of each slab alone, for up to three pairs of endings. The values are those of the pair with the highest work of separation less the cost of its two cuts, which is the potential's less what the bare slabs gain in DFT. Band edges are those of the unstrained bulk crystals in HSE06, plus any spin–orbit shift from r²SCAN in VASP, lined up by the atoms' potentials in each slab's middle, and followed to the interface along any field there.", "check_against_measurements": {"summary": "The barriers were compared with published measurements on 249 pairs, whatever face was measured and with a pair's two barriers related by its measured gap, and were 0.45 eV off for electrons and 0.53 for holes (root mean square), with the largest misses on wide gaps. Their differences between two substrates under one metal beat predicting none, though for electrons only narrowly without the gaps of over 5 eV, but those between two metals on one substrate didn't: they were 0.44 eV off against 0.38, though 70% of those measured at 0.2 eV or more had the right sign. The works were compared with those of 62 pairs, mostly from liquid drops on ceramics or glass and then raised by 28% (the median by which the solid metals' calculated surface energies exceed their liquids' measured surface tensions), and were 0.76 J/m² too high on average, most of all on nitrides, SiC and diamond, and their differences were worse than predicting none (1.04 against 0.54 J/m²). The dipole is unchecked. Where two metals' barriers were calculated to differ by 0.65 eV or more, the measured difference was typically a third of that, so a ranking of metals is the calculation's, and may not hold in real contacts. The 25 electron barriers that were calculated at 0.6 eV or less, with 1.5 eV or more for holes, were 0.5 eV too low on average. About a fifth of the library was added after this comparison: most of its magnets, ordered alloys and semimetals, every crystal of over 24 atoms, and those with Pr, Nd or a noble gas. Eleven electron barriers with those metals, seven of them Cr's, were then 0.77 eV off, or 0.43 without Cr on BN, which was 2.2 eV too low. Three more were stopped unfinished.", "properties": {"electron barrier": {"bar": "missed, with an error in a change of substrate of 0.63 eV, against a bar of 0.40 and 1.31 for predicting no change", "least_change_taken_as_resolved": "0.65 eV"}, "hole barrier": {"bar": "missed, with an error in a change of substrate of 0.80 eV, against a bar of 0.40 and 1.71 for predicting no change", "least_change_taken_as_resolved": "0.8 eV"}}, "failed": {"a barrier's change between two metals on one substrate": "an error of 0.44 eV, against a bar of 0.40 and 0.38 for predicting no change", "work of separation": "an error in a change of 1.04 J/m², against a bar of 0.45 and 0.54 for predicting no change"}}, "known_limit": "Against measurements of liquid metals on crystals with a gap, this method's works of separation did worse than predicting no change. They are those of ideal, clean faces, and can be many times the measured ones, above all on diamond, SiC and nitrides.", "warnings": ["Co₂Si is taken to have no magnetic order, and so has no spin here, whether or not r²SCAN would give it a moment.", "Nothing tests how far the two crystals would react in time, or whether this interface could be grown. Other faces, endings or oxygen contents can give very different values."], "caution": "Some of these results are doubtful; see the notes after them.", "substrate": {"formula": "Sb2S3", "space_group": "Pnma", "lattice_lengths_A": [11.443, 3.839, 11.22], "face": "(101)", "cells_in_the_ending": 1, "outer_planes_before_relaxing": "S, S at 1.3 Å, Sb at 1.7 Å, SbS at 2.1 Å", "on_the_relaxed_bare_face": "each element's outermost atom lies at a depth of 0.0 Å for S and 1.6 Å for Sb", "hse06_gap_eV": 1.78, "r2scan_rvv10_gap_without_spin_orbit_coupling_eV": 1.47, "spin_orbit_coupling_included": true, "bare_ionisation_energy_eV": 6.26, "bare_electron_affinity_eV": 4.47}, "film": {"formula": "Co2Si", "space_group": "Pnma", "lattice_lengths_A": [4.798, 3.659, 6.982], "face": "(100)", "cells_in_the_ending": 1, "outer_planes_before_relaxing": "Co, Co at 0.4 Å, CoSi at 1.1 Å, CoSi at 1.7 Å", "on_the_relaxed_bare_face": "each element's outermost atom lies at a depth of 0.0 Å for Co and 0.8 Å for Si", "note": "The lattice lengths are the unstrained crystal's, and the bare levels the strained film's.", "bare_work_function_eV": 4.07}, "fit": "5 cells of Co₂Si(100) on 2 of Sb₂S₃(101), with [011] along [010], in 123.0 Å² and 270 atoms; the film is strained by +0.1% and −3.8% in the plane and +1.8% along its normal", "values": {"electron_barrier_eV": 0.97, "hole_barrier_eV": 0.81, "work_of_separation_J_per_m2": 2.57, "shortest_distance_across_A": 2.1, "interface_dipole_eV": -1.37}, "standard_errors": {}, "definitions": {"electron_barrier_eV": "The substrate's conduction edge less the Fermi level.", "hole_barrier_eV": "The Fermi level less the substrate's valence edge.", "work_of_separation_J_per_m2": "The energy to part the interface into two relaxed slabs, with the film still strained.", "shortest_distance_across_A": "The shortest distance between an atom of the substrate and one of the film.", "interface_dipole_eV": "How far joining raises the film's levels against the substrate's, from where a common vacuum level puts them."}, "search": ["the learned potential PET-MAD, with D3's dispersion, relaxed 48 placings of 3 pairs of endings, and has a work of separation of 2.70 J/m² for this one", "Sb₂S₃ ends, before relaxing and in one cell of its face, in S, S at 1.3 Å, Sb at 1.7 Å, SbS at 2.1 Å", "Co₂Si ends, before relaxing and in one cell of its face, in Co, Co at 0.4 Å, CoSi at 1.1 Å, CoSi at 1.7 Å"], "other_endings": ["in the same DFT with Co₂Si ending in Co, CoSi at 0.7 Å, CoSi at 1.3 Å, Co at 2.0 Å, which ranks 0.51 J/m² behind: electron barrier 0.90 eV, hole barrier 0.88 eV, dipole −0.97 eV and work of separation 1.93 J/m², with a bare work function of 4.40 eV for Co₂Si and Co–S nearest across (its joined cell's furthest atom, of S, moved 3.40 Å; less sure, for a rearranged joined cell and the start of a reaction or of mixing)", "in the same DFT with Co₂Si ending in CoSi, CoSi at 0.7 Å, Co at 1.4 Å, Co at 1.8 Å, which ranks 1.16 J/m² behind: electron barrier 1.03 eV, hole barrier 0.76 eV, dipole −0.79 eV and work of separation 1.42 J/m², with a bare work function of 4.71 eV for Co₂Si and Co–S nearest across (its joined cell's furthest atom, of S, moved 3.27 Å; less sure, for a rearranged joined cell)"], "bonding": "shortest distance across 2.10 Å (Co–S, the film's atom first); contacts within 1.17 times their covalent radii and 0.7 Å of both atoms' shortest: Co–S 14.6 per nm² at 2.10–2.68 Å, Si–S 1.6 per nm² at 2.40–2.41 Å, Co–Sb 10.6 per nm² at 2.42–2.92 Å", "structure": {"cell_A": [[7.678, 0.0, 0.0], [0.0, 16.026, 0.0], [0.0, 0.0, 50.4]], "symbols": "S S Sb S Sb Sb S Sb S S S S Sb S Sb Sb S Sb S S S S Sb S Sb Sb S Sb S S S S Sb S Sb Sb S Sb S S S S Sb S Sb Sb S Sb S S S S Sb S Sb Sb S Sb S S S S Sb S Sb Sb S Sb S S S S Sb S Sb Sb S Sb S S S S Sb S Sb Sb S Sb S S S S Sb S Sb Sb S Sb S S S S Sb S Sb Sb S Sb S S S S Sb S Sb Sb S Sb S S Co Si Si Co Co Co Co Si Si Co Co Co Co Si Si Co Co Co Co Si Si Co Co Co Co Si Si Co Co Co Co Si Si Co Co Co Co Si Si Co Co Co Co Si Si Co Co Co Co Si Si Co Co Co Co Si Si Co Co Co Co Si Si Co Co Co Co Si Si Co Co Co Co Si Si Co Co Co Co Si Si Co Co Co Co Si Si Co Co Co Co Si Si Co Co Co Co Si Si Co Co Co Co Si Si Co Co Co Co Si Si Co Co Co Co Si Si Co Co Co Co Si Si Co Co Co Co Si Si Co Co Co Co Si Si Co Co Co Co Si Si Co Co Co Co Si Si Co Co Co", "substrate_atoms": 120, "positions_from_the_learned_potential_A": [[2.88, 14.32, 6.93], [0.96, 11.51, 8.25], [0.96, 14.0, 8.51], [0.95, 8.05, 8.65], [2.87, 6.46, 9.01], [2.89, 10.73, 9.95], [0.96, 4.13, 10.02], [2.88, 2.11, 10.51], [2.88, 12.97, 10.91], [0.96, 0.45, 11.29], [2.87, 6.79, 11.47], [0.96, 10.22, 12.03], [0.95, 5.09, 12.28], [2.88, 3.07, 12.76], [0.96, 12.54, 12.86], [0.96, 0.81, 13.8], [2.88, 15.17, 13.94], [2.88, 9.3, 14.26], [2.88, 11.8, 14.59], [2.88, 6.21, 14.91], [0.96, 9.19, 15.93], [0.96, 3.59, 16.26], [0.96, 6.1, 16.58], [0.96, 0.22, 16.9], [2.88, 14.58, 17.04], [2.88, 2.83, 17.97], [0.96, 12.33, 18.05], [2.88, 10.3, 18.52], [2.88, 5.14, 18.85], [0.96, 8.61, 19.31], [2.88, 14.96, 19.54], [0.96, 2.4, 20.0], [0.96, 13.26, 20.34], [2.88, 11.23, 20.81], [0.96, 4.71, 20.89], [0.96, 8.98, 21.81], [2.88, 7.32, 21.95], [2.88, 1.44, 22.27], [2.88, 3.95, 22.6], [2.88, 14.38, 22.92], [0.96, 1.33, 23.94], [0.96, 11.76, 24.27], [0.96, 14.27, 24.59], [0.96, 8.39, 24.91], [2.88, 6.73, 25.05], [2.94, 10.91, 25.91], [0.94, 4.67, 25.93], [3.1, 2.53, 26.77], [2.94, 13.23, 26.91], [0.56, 0.45, 28.65], [2.82, 7.17, 27.59], [0.95, 10.38, 27.81], [0.86, 5.63, 28.16], [2.73, 3.57, 28.99], [0.95, 12.6, 28.79], [0.44, 1.26, 31.0], [2.43, 14.5, 31.25], [3.52, 9.06, 30.35], [2.99, 11.54, 30.23], [1.94, 6.46, 31.04], [6.72, 14.32, 6.93], [4.8, 11.51, 8.25], [4.8, 14.0, 8.51], [4.79, 8.05, 8.65], [6.71, 6.46, 9.01], [6.73, 10.73, 9.95], [4.8, 4.13, 10.02], [6.72, 2.11, 10.51], [6.72, 12.97, 10.91], [4.8, 0.45, 11.29], [6.71, 6.79, 11.47], [4.8, 10.22, 12.03], [4.79, 5.09, 12.28], [6.72, 3.07, 12.76], [4.79, 12.54, 12.86], [4.8, 0.81, 13.8], [6.72, 15.17, 13.94], [6.72, 9.3, 14.26], [6.72, 11.8, 14.59], [6.72, 6.21, 14.91], [4.8, 9.19, 15.93], [4.8, 3.59, 16.26], [4.8, 6.1, 16.58], [4.8, 0.22, 16.9], [6.72, 14.58, 17.04], [6.72, 2.83, 17.97], [4.8, 12.33, 18.05], [6.72, 10.3, 18.52], [6.72, 5.14, 18.85], [4.8, 8.61, 19.31], [6.72, 14.96, 19.54], [4.8, 2.4, 20.0], [4.8, 13.26, 20.34], [6.72, 11.23, 20.81], [4.8, 4.71, 20.89], [4.8, 8.98, 21.81], [6.72, 7.32, 21.95], [6.72, 1.44, 22.27], [6.72, 3.95, 22.6], [6.72, 14.38, 22.92], [4.8, 1.33, 23.94], [4.8, 11.76, 24.27], [4.8, 14.27, 24.59], [4.8, 8.39, 24.91], [6.72, 6.73, 25.05], [6.77, 10.86, 25.94], [4.83, 4.3, 26.38], [6.75, 2.1, 27.6], [6.78, 13.2, 26.88], [4.71, 0.75, 27.67], [6.56, 7.18, 27.54], [4.88, 10.44, 27.8], [4.6, 5.38, 28.62], [6.38, 3.44, 29.74], [4.83, 12.68, 28.76], [3.91, 1.43, 30.8], [6.41, 14.42, 31.5], [7.19, 9.05, 30.69], [6.81, 11.55, 30.47], [5.78, 6.47, 31.62], [4.87, 11.12, 43.47], [6.83, 10.08, 43.31], [3.08, 10.04, 42.81], [1.03, 11.13, 42.68], [6.64, 12.2, 42.16], [1.55, 8.83, 41.77], [7.14, 9.92, 41.07], [5.09, 11.0, 41.03], [1.28, 10.99, 40.44], [3.3, 9.91, 40.37], [6.94, 12.02, 39.71], [1.22, 9.02, 39.32], [4.86, 11.12, 38.72], [6.88, 10.05, 38.55], [3.04, 10.05, 38.08], [1.03, 11.12, 37.93], [6.57, 12.23, 37.28], [1.58, 8.82, 36.9], [7.14, 9.92, 36.29], [5.12, 10.97, 36.08], [1.27, 10.96, 35.62], [3.28, 9.91, 35.45], [6.95, 11.97, 34.81], [1.17, 8.99, 34.42], [4.85, 11.06, 33.76], [6.79, 10.04, 33.44], [3.03, 10.03, 33.09], [1.02, 11.03, 33.1], [6.67, 12.44, 32.39], [1.65, 8.58, 31.95], [6.41, 14.33, 43.47], [0.69, 13.29, 43.31], [4.62, 13.24, 42.81], [2.57, 14.33, 42.68], [0.5, 15.4, 42.16], [3.08, 12.04, 41.77], [0.99, 13.13, 41.07], [6.63, 14.2, 41.03], [2.82, 14.19, 40.44], [4.84, 13.12, 40.37], [0.8, 15.22, 39.71], [2.76, 12.23, 39.32], [6.4, 14.32, 38.72], [0.74, 13.26, 38.55], [4.58, 13.25, 38.08], [2.56, 14.33, 37.93], [0.44, 15.45, 37.3], [3.13, 11.99, 36.91], [0.99, 13.1, 36.26], [6.67, 14.19, 36.11], [2.84, 14.17, 35.71], [4.86, 13.11, 35.5], [0.8, 15.21, 34.88], [2.76, 12.21, 34.5], [6.38, 14.41, 33.77], [0.77, 13.18, 33.71], [4.58, 13.18, 33.26], [2.57, 14.41, 33.37], [0.55, 15.23, 32.33], [2.79, 12.48, 32.09], [0.27, 1.51, 43.47], [2.23, 0.47, 43.31], [6.15, 0.42, 42.81], [4.1, 1.51, 42.68], [2.03, 2.58, 42.16], [4.62, 15.24, 41.77], [2.53, 0.3, 41.07], [0.49, 1.38, 41.03], [4.35, 1.37, 40.44], [6.38, 0.3, 40.37], [2.33, 2.4, 39.71], [4.29, 15.43, 39.32], [0.26, 1.5, 38.72], [2.28, 0.44, 38.55], [6.12, 0.43, 38.08], [4.1, 1.51, 37.93], [1.97, 2.61, 37.29], [4.67, 15.21, 36.91], [2.54, 0.31, 36.27], [0.55, 1.36, 36.06], [4.38, 1.4, 35.66], [6.39, 0.31, 35.49], [2.4, 2.46, 34.85], [4.3, 15.46, 34.55], [0.22, 1.5, 33.79], [2.22, 0.53, 33.7], [6.03, 0.53, 33.19], [4.08, 1.53, 33.22], [2.0, 2.54, 32.38], [4.48, 15.18, 32.08], [1.8, 4.71, 43.47], [3.76, 3.67, 43.31], [0.01, 3.63, 42.81], [5.64, 4.72, 42.68], [3.57, 5.78, 42.16], [6.15, 2.42, 41.77], [4.07, 3.51, 41.07], [2.02, 4.59, 41.03], [5.89, 4.58, 40.44], [0.23, 3.5, 40.37], [3.87, 5.61, 39.71], [5.83, 2.61, 39.32], [1.79, 4.71, 38.72], [3.81, 3.64, 38.55], [7.65, 3.64, 38.08], [5.63, 4.71, 37.93], [3.51, 5.81, 37.3], [6.2, 2.4, 36.88], [4.07, 3.51, 36.31], [2.05, 4.55, 36.12], [5.89, 4.57, 35.65], [0.23, 3.5, 35.45], [3.87, 5.51, 34.87], [5.81, 2.68, 34.4], [1.82, 4.68, 33.81], [3.8, 3.72, 33.32], [7.63, 3.65, 33.15], [5.66, 4.83, 33.06], [3.52, 5.92, 32.45], [6.08, 2.47, 31.78], [3.34, 7.92, 43.47], [5.3, 6.88, 43.31], [1.55, 6.83, 42.81], [7.17, 7.92, 42.68], [5.11, 8.99, 42.16], [0.01, 5.63, 41.77], [5.6, 6.71, 41.07], [3.56, 7.79, 41.03], [7.42, 7.78, 40.44], [1.77, 6.71, 40.37], [5.41, 8.81, 39.71], [7.36, 5.82, 39.32], [3.33, 7.91, 38.72], [5.35, 6.85, 38.55], [1.51, 6.84, 38.08], [7.17, 7.92, 37.93], [5.05, 9.04, 37.3], [0.05, 5.58, 36.91], [5.61, 6.7, 36.28], [3.6, 7.78, 36.16], [7.42, 7.78, 35.64], [1.78, 6.7, 35.58], [5.45, 8.85, 34.87], [7.38, 5.8, 34.51], [3.32, 7.91, 33.93], [5.32, 6.87, 33.95], [1.47, 6.84, 33.37], [7.09, 7.84, 33.04], [4.98, 8.86, 32.36], [0.15, 5.61, 32.03]], "relaxed_positions_A": [[2.88, 14.32, 6.93], [0.96, 11.51, 8.25], [0.96, 14.0, 8.51], [0.95, 8.05, 8.65], [2.87, 6.46, 9.01], [2.89, 10.73, 9.95], [0.96, 4.13, 10.02], [2.88, 2.11, 10.51], [2.88, 12.97, 10.91], [0.96, 0.45, 11.29], [2.87, 6.79, 11.47], [0.96, 10.22, 12.03], [0.95, 5.09, 12.28], [2.88, 3.07, 12.76], [0.96, 12.54, 12.86], [0.96, 0.81, 13.8], [2.88, 15.17, 13.94], [2.88, 9.3, 14.26], [2.88, 11.8, 14.59], [2.88, 6.21, 14.91], [0.96, 9.19, 15.93], [0.96, 3.59, 16.26], [0.96, 6.1, 16.58], [0.96, 0.22, 16.9], [2.88, 14.58, 17.04], [2.88, 2.83, 17.97], [0.96, 12.33, 18.05], [2.88, 10.3, 18.52], [2.88, 5.14, 18.85], [0.96, 8.61, 19.31], [2.88, 14.96, 19.54], [0.96, 2.4, 20.0], [0.96, 13.26, 20.34], [2.88, 11.23, 20.81], [0.96, 4.71, 20.89], [0.96, 8.98, 21.81], [2.88, 7.32, 21.95], [2.88, 1.44, 22.27], [2.88, 3.95, 22.6], [2.88, 14.38, 22.92], [0.96, 1.33, 23.94], [0.96, 11.76, 24.27], [0.96, 14.27, 24.59], [0.96, 8.39, 24.91], [2.88, 6.73, 25.05], [2.93, 10.89, 25.88], [0.93, 4.63, 26.0], [3.07, 2.52, 26.85], [2.92, 13.2, 26.91], [0.65, 0.53, 28.63], [2.8, 7.19, 27.58], [0.94, 10.37, 27.82], [0.82, 5.66, 28.17], [2.72, 3.59, 29.06], [0.93, 12.58, 28.81], [0.43, 1.23, 31.04], [2.4, 14.41, 31.27], [3.53, 9.04, 30.37], [2.99, 11.5, 30.23], [1.97, 6.41, 31.09], [6.72, 14.32, 6.93], [4.8, 11.51, 8.25], [4.8, 14.0, 8.51], [4.79, 8.05, 8.65], [6.71, 6.46, 9.01], [6.73, 10.73, 9.95], [4.8, 4.13, 10.02], [6.72, 2.11, 10.51], [6.72, 12.97, 10.91], [4.8, 0.45, 11.29], [6.71, 6.79, 11.47], [4.8, 10.22, 12.03], [4.79, 5.09, 12.28], [6.72, 3.07, 12.76], [4.79, 12.54, 12.86], [4.8, 0.81, 13.8], [6.72, 15.17, 13.94], [6.72, 9.3, 14.26], [6.72, 11.8, 14.59], [6.72, 6.21, 14.91], [4.8, 9.19, 15.93], [4.8, 3.59, 16.26], [4.8, 6.1, 16.58], [4.8, 0.22, 16.9], [6.72, 14.58, 17.04], [6.72, 2.83, 17.97], [4.8, 12.33, 18.05], [6.72, 10.3, 18.52], [6.72, 5.14, 18.85], [4.8, 8.61, 19.31], [6.72, 14.96, 19.54], [4.8, 2.4, 20.0], [4.8, 13.26, 20.34], [6.72, 11.23, 20.81], [4.8, 4.71, 20.89], [4.8, 8.98, 21.81], [6.72, 7.32, 21.95], [6.72, 1.44, 22.27], [6.72, 3.95, 22.6], [6.72, 14.38, 22.92], [4.8, 1.33, 23.94], [4.8, 11.76, 24.27], [4.8, 14.27, 24.59], [4.8, 8.39, 24.91], [6.72, 6.73, 25.05], [6.76, 10.83, 25.93], [4.81, 4.31, 26.42], [6.76, 2.14, 27.62], [6.78, 13.18, 26.88], [4.73, 0.76, 27.75], [6.55, 7.19, 27.52], [4.88, 10.41, 27.79], [4.56, 5.4, 28.65], [6.42, 3.53, 29.76], [4.83, 12.66, 28.72], [3.99, 1.33, 30.82], [6.39, 14.46, 31.15], [7.28, 9.06, 30.69], [6.81, 11.54, 30.53], [5.81, 6.45, 31.65], [4.88, 11.11, 43.52], [6.84, 10.08, 43.36], [3.09, 10.03, 42.86], [1.04, 11.12, 42.73], [6.65, 12.19, 42.21], [1.55, 8.82, 41.82], [7.15, 9.91, 41.12], [5.1, 10.99, 41.08], [1.29, 10.98, 40.49], [3.31, 9.91, 40.42], [6.95, 12.01, 39.76], [1.23, 9.01, 39.37], [4.87, 11.11, 38.77], [6.89, 10.05, 38.6], [3.05, 10.04, 38.13], [1.03, 11.12, 37.98], [6.56, 12.21, 37.34], [1.58, 8.81, 36.92], [7.13, 9.91, 36.34], [5.11, 10.95, 36.1], [1.25, 10.96, 35.66], [3.26, 9.91, 35.46], [6.94, 11.93, 34.85], [1.15, 9.02, 34.43], [4.83, 11.06, 33.8], [6.78, 10.03, 33.48], [2.99, 10.06, 33.11], [0.97, 11.05, 33.01], [6.6, 12.63, 32.36], [1.68, 8.54, 31.97], [6.42, 14.32, 43.52], [0.7, 13.28, 43.36], [4.62, 13.24, 42.86], [2.57, 14.32, 42.73], [0.51, 15.39, 42.21], [3.09, 12.03, 41.82], [1.0, 13.12, 41.12], [6.64, 14.19, 41.08], [2.82, 14.18, 40.49], [4.85, 13.11, 40.42], [0.81, 15.22, 39.76], [2.77, 12.22, 39.37], [6.41, 14.31, 38.77], [0.75, 13.25, 38.6], [4.59, 13.25, 38.13], [2.57, 14.32, 37.98], [0.44, 15.45, 37.35], [3.12, 11.97, 36.93], [0.98, 13.1, 36.3], [6.66, 14.19, 36.21], [2.83, 14.17, 35.74], [4.84, 13.1, 35.59], [0.82, 15.21, 34.92], [2.73, 12.19, 34.52], [6.39, 14.36, 34.01], [0.73, 13.18, 33.72], [4.58, 13.22, 33.37], [2.54, 14.39, 33.37], [0.35, 15.19, 32.38], [2.87, 12.44, 32.11], [0.27, 1.5, 43.52], [2.24, 0.46, 43.36], [6.16, 0.41, 42.86], [4.11, 1.5, 42.73], [2.04, 2.57, 42.21], [4.63, 15.23, 41.82], [2.54, 0.3, 41.12], [0.5, 1.37, 41.08], [4.36, 1.36, 40.49], [6.38, 0.29, 40.42], [2.34, 2.39, 39.76], [4.3, 15.42, 39.37], [0.26, 1.49, 38.77], [2.28, 0.43, 38.6], [6.12, 0.43, 38.13], [4.11, 1.5, 37.98], [1.96, 2.61, 37.34], [4.67, 15.22, 36.93], [2.55, 0.31, 36.31], [0.56, 1.36, 36.11], [4.39, 1.39, 35.68], [6.39, 0.33, 35.52], [2.43, 2.44, 34.87], [4.31, 15.43, 34.55], [0.25, 1.48, 33.84], [2.23, 0.51, 33.67], [6.09, 0.43, 33.18], [4.13, 1.48, 33.22], [2.0, 2.55, 32.4], [4.5, 15.1, 32.04], [1.81, 4.7, 43.52], [3.77, 3.67, 43.36], [0.02, 3.62, 42.86], [5.65, 4.71, 42.73], [3.58, 5.78, 42.21], [6.16, 2.41, 41.82], [4.07, 3.5, 41.12], [2.03, 4.58, 41.08], [5.9, 4.57, 40.49], [0.24, 3.5, 40.42], [3.88, 5.6, 39.76], [5.84, 2.6, 39.37], [1.8, 4.7, 38.77], [3.82, 3.63, 38.6], [7.66, 3.63, 38.13], [5.64, 4.7, 37.98], [3.5, 5.81, 37.35], [6.22, 2.4, 36.91], [4.08, 3.5, 36.36], [2.06, 4.55, 36.14], [5.9, 4.54, 35.68], [0.25, 3.49, 35.48], [3.9, 5.5, 34.93], [5.84, 2.66, 34.4], [1.85, 4.68, 33.86], [3.82, 3.7, 33.36], [7.67, 3.64, 33.17], [5.7, 4.8, 33.07], [3.54, 5.93, 32.48], [6.07, 2.5, 31.75], [3.35, 7.91, 43.52], [5.31, 6.87, 43.36], [1.55, 6.82, 42.86], [7.18, 7.91, 42.73], [5.11, 8.98, 42.21], [0.02, 5.62, 41.82], [5.61, 6.71, 41.12], [3.57, 7.78, 41.08], [7.43, 7.77, 40.49], [1.78, 6.7, 40.42], [5.41, 8.81, 39.76], [7.37, 5.81, 39.37], [3.34, 7.9, 38.77], [5.36, 6.84, 38.6], [1.52, 6.84, 38.13], [7.18, 7.91, 37.98], [5.04, 9.04, 37.36], [0.06, 5.57, 36.93], [5.61, 6.69, 36.33], [3.61, 7.78, 36.19], [7.44, 7.77, 35.68], [1.78, 6.7, 35.61], [5.46, 8.84, 34.92], [7.38, 5.8, 34.51], [3.32, 7.93, 33.96], [5.31, 6.86, 33.96], [1.47, 6.84, 33.41], [7.08, 7.83, 33.04], [4.94, 8.86, 32.42], [0.18, 5.59, 32.04]], "largest_force_eV_per_A": 0.068}, "notes_on_the_results": {"warnings": ["The joined cell has rearranged, moving an atom of S in Sb₂S₃ by 3.4 Å, and another search could end elsewhere.", "The crystals have begun to react or mix, and the values include that. These atoms have lost at least half of their shortest bonds to their own crystal, and are bonded to the other: 3 S of Sb₂S₃ (from Sb to Co).", "Co₂Si relaxed to a volume 6% under that of the measured structure from which it started."]}, "run_times": ["structure search with the learned potential PET-MAD and D3 (270 atoms): 1,199 s on 16 vCPUs (AMD EPYC).", "r²SCAN+rVV10 potentials and edges of a bulk crystal in our DFT code (20 atoms): 6 s on 16 vCPUs (AMD EPYC).", "HSE06 band edges of a bulk crystal in our DFT code (20 atoms): 18 s on 16 vCPUs (AMD EPYC).", "r²SCAN+rVV10 relaxation of a slab in our DFT code, 7 runs (120 to 270 atoms): 101 to 1,233 s each on 16 vCPUs (AMD EPYC, Intel Xeon).", "r²SCAN+rVV10 single point of a slab in our DFT code, 3 runs (270 atoms): 355 to 829 s each on 60 vCPUs (AMD EPYC, Intel Xeon).", "r²SCAN+rVV10 single point of a slab in our DFT code, 4 runs (120 to 150 atoms): 116 to 297 s each on 16 vCPUs (AMD EPYC, Intel Xeon)."]}